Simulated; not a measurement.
{"formula": "CdGa2SnAs4", "space_group": "I-42m", "property": "band gap", "method": {"name": "HSE06, without phonons or spin–orbit coupling, but for the values that name the coupling", "program": "dft"}, "notes": ["The change that spin–orbit coupling makes to the gap is from HSE06 made self-consistent with it.", "In our tests on 16 gaps under 4 eV, HSE06 with the coupling was 0.2 eV narrower than measured on average, and it can be 1 eV narrower in an ionic crystal.", "The remaining notes are on the crystal's structure and ground state.", "The ground state's two gaps alone don't show whether spin–orbit coupling has inverted the bands."], "structure": {"cell": {"a": 5.852, "c": 11.735}, "sites": [["Cd", "2a", 0, 0, 0], ["Ga", "4d", 0, 0.5, 0.25], ["Sn", "2b", 0, 0, 0.5], ["As", "8i", 0.2502, 0.2502, 0.1346]], "relaxed_in": "r²SCAN+rVV10", "starting_structure": "a calculated one from the Alexandria database"}, "values": {"band_gap_eV": 0.63, "gap_type": "direct", "valence_top_at": "Γ", "conduction_bottom_at": "Γ", "least_direct_gap_eV": 0.63, "band_gap_with_spin_orbit_eV": 0.51, "least_direct_gap_with_spin_orbit_eV": 0.51}, "ground_state": {"method": "r²SCAN+rVV10", "program": "dft", "energy_above_hull_meV_per_atom": 24, "band_gap_eV": 0.27, "band_gap_with_spin_orbit_eV": 0.17, "magnetic_order": "none"}, "notes_on_the_results": {"on_the_method": {"known_error": "In our tests on 27 semiconductors to which it gave under 1 eV, HSE06 missed the measured gap by 0.2 eV on average."}}, "run_times": {"this_property": ["HSE06 single point (8 atoms, 75 k-points): 38 s on 16 vCPUs (AMD EPYC).", "HSE06 single point with band energies (8 atoms, 75 k-points, bands at 3 k-points): 85 s on 16 vCPUs (AMD EPYC).", "HSE06+SOC single point (8 atoms, 75 k-points): 3.6 min on 16 vCPUs (AMD EPYC).", "HSE06+SOC single point with band energies (8 atoms, 75 k-points, bands at 3 k-points): 2.1 min on 32 vCPUs (AMD EPYC).", "Together these used 2.6 vCPU-hours."]}}